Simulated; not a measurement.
{"formula": "SrRh3Ge2", "space_group": "P6/mmm", "property": "optical response and colour of a metal", "method": {"name": "r²SCAN", "program": "dft", "known_error": "In our tests on 21 metals, its reflectance near 633 nm missed the measured one by 4 percentage points in the median, but by 19 to 28 in copper, TiN and AuAl₂, and in an earlier test by 38 in VN."}, "notes": ["The spectrum is that of independent particles, without local fields or spin–orbit coupling. The free electrons' damping isn't calculated, but taken as 0.1 eV. The transitions between bands are smeared by 0.1 eV, and their lifetimes, which would smooth peaks and dips, are left out.", "A reflectance is a flat surface's at normal incidence, and the colour is that of its mirror reflection in daylight. They and ε are means over polarisations. The film is free-standing and has that mean ε, and the sunlight is AM1.5G. The sphere is far smaller than the wavelength, and a value for a range is a mean over photon energy.", "The lowest plasmon is taken as the first energy at which ε₁ rises through zero with an ε₂ under 2, or under 5 if that zero is sharp. The strongest peak of energy loss can lie far higher."], "structure": {"cell": {"a": 5.737, "c": 3.704}, "sites": [["Sr", "1a", 0, 0, 0], ["Rh", "3g", 0.5, 0, 0.5], ["Ge", "2c", "1/3", "2/3", 0]], "relaxed_in": "r²SCAN", "starting_structure": "a calculated one from the Alexandria database"}, "values": {"unscreened_plasma_energy_of_free_electrons_eV": 4.94, "least_unscreened_plasma_energy_over_polarisations_eV": 2.85, "polarisation_of_plasmon_and_onset": "along c", "lowest_plasmon_eV": 4.27, "interband_onset_eV": null, "width_of_clear_window_above_plasmon_eV": 0.0, "reflectance_percent": {"450 nm": 48, "550 nm": 63, "633 nm": 63, "650 nm": 62}, "permittivity_at_633_nm": {"ε1": -3.0, "ε2": 19}, "interband_ε2": {"0.5 eV": 36, "0.75 eV": 15, "1 eV": 12, "1.25 eV": 15, "1.5 eV": 26, "2 eV": 19, "3 eV": 8.2, "5 eV": 6.6}, "plasmonic_quality_−ε1/ε2_at_633_nm": 0.16, "colour_CIELAB": {"L*": 83, "a*": -2, "b*": 13, "C*": 13}, "sunlight_absorbed_by_an_opaque_piece_percent": 40, "daylight_through_a_10_nm_film_percent": 30, "width_of_hyperbolic_range_eV": 0.0, "absorption_of_a_small_sphere_in_water_um2_per_um3": {"400 to 700 nm": 22, "700 to 1350 nm": 4.2}, "mean_interband_ε2_from_800_to_2500_nm": 18}, "ground_state": {"method": "r²SCAN", "program": "dft", "energy_above_hull_meV_per_atom": 0, "magnetic_order": "none"}, "notes_on_the_results": {"notes": ["The free electrons' plasma energy is 4.94 eV (2.8 across c and 7.6 along c). The plasmon is given for light polarised along c, where the crystal conducts best. With the transitions between bands, the lowest plasmon lies at 4.27 eV, where that polarisation's ε₁ rises through zero and ε₂, with the free electrons' part, is 4.4. With such a loss a zero counts only if its width is under a fifth of its energy, and this one's width is 0.85 eV. By axis, the lowest plasmons are: none under 8 eV (a zero at 0.71 eV is too damped) across c and 4.27 eV along c.", "Up to 8 eV, the mean ε₂ of the transitions between bands has local peaks of 26 at 1.5 eV and 7.7 at 5.2 eV. For light polarised along c, the ε₂ of the transitions between bands is already over 1 at 0.3 eV, the lowest energy that is looked at, so no onset is given. It is over 1 at the plasmon, so no clear window, in which it would stay under 1, opens there.", "At 633 nm, by axis, ε is 4.8 + 24i across c and −19 + 9.6i along c. Depending on the polarisation, it reflects 54% across c and 82% along c, a contrast of 28 points.", "The absorption of a small sphere of it in water has no strong, clear peak between 0.5 and 5 eV, but rises to 46 μm² per μm³ by 5 eV. The sphere's plasmon needs ε₁ near −3.5 and a small ε₂.", "From 5.28 eV to 7.30 eV, ε₁ is negative for one polarisation and positive for another, and that is the widest of several such stretches. But to count as hyperbolic it has to be larger in size than ε₂ in both, and no such range is 0.05 eV wide. Within that stretch it comes nearest at 5.96 eV, where ε is 1.5 + 5.5i across c and −1.3 + 6.5i along c."]}, "run_times": {"this_property": ["r²SCAN single point with independent-particle optics (6 atoms, 768 k-points, 98 bands, k·p interpolation between the k-points): 59 s on 4 vCPUs (AMD EPYC)."]}}